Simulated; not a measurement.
{"material": "amorphous SiO₂/largely crystalline HfO₂ with an oxide layer of 75% Sm and 25% Ga", "family": "dipole layers between amorphous silica and largely crystalline hafnia", "design": {"dopant": "Sm", "codopant": "Ga", "share": 25}, "added_cations_1e14_per_cm2": {"Ga": 1.81, "Sm": 5.44}, "method": "Learned potentials made this structure. NEP89 quenched the two films, and PET-MAD relaxed them, and then, with every mass set to 25 u, melted the middle of the stack at 5000 K, held it at 3200 K for 4.5 ps, cooled it to 1400 K in 9 ps and then to 100 K, and relaxed it. r²SCAN in our DFT code at 500 eV (PAW, Γ point, dipole correction) then relaxed it for up to 12 steps, towards 0.12 eV/Å. Atoms tagged 0 stayed where the potentials put them, and those tagged 2 moved as one body. The undoped stacks' and crystalline oxides' values were calculated beforehand in our DFT code, with the same PAW files. A threshold shift is the vacuum step of a blank, which is the same stack with a layer of HfO₂, less this stack's. The learned potential is poor for open 4f shells, so it melted Y in place of Sm, and only the DFT relaxation tells the two apart. There Sm is trivalent, with its 4f electrons held in the core, so their levels are left out of the gap.", "check_against_measurements": "This method missed its check: for six elements, differences between mean shifts were 0.32 V off, where 0.25 was allowed and predicting no change gives 0.44. That supports a large change's direction, and not its size. The other quantities are unchecked. No measured shift was compared for Ga. No measured shift was compared for Sm.", "limits": "There is no silicon channel, gate metal or fixed charge, and the layer was put at the interface by hand. The potentials have no explicit long-range electrostatics. PET-MAD's energies favour large dipoles more than r²SCAN's do, so it probably exaggerates differences between layers. The slab's free faces can set its gap. The melt's height is fixed by an assumed volume for each oxide, which the added thickness mostly repeats.", "note": "This is one small glass. Its step scatters from glass to glass by 0.6 to 1.2 V, depending on the layer, so only the mean of many is a prediction. A state's shares are as our DFT code divides it among the atoms, and another division would give other shares.", "caution": "Some of these results are doubtful; see the notes after them.", "zero_of_the_shifts": "The blank only adds HfO₂ to HfO₂, which should shift nothing, yet its vacuum step lies 0.26 ± 0.05 V from that of the stack with no layer, for an unknown cause. So the zero of these shifts is unsure by about that much, and those from the blank were mostly more negative than the measured ones.", "threshold_shift_of_all_cells_V": {"mean": -0.354, "standard_error": 0.072, "cells": 126, "mean_from_the_stack_with_no_layer": -0.102}, "r2SCAN": {"vacuum_step_hafnia_less_silica_eV": -1.496, "slab_gap_eV": 4.303, "highest_filled_state_shares": {"O": 0.95, "Si": 0.0, "Hf": 0.05, "Sm": 0.0, "Ga": 0.0}, "lowest_empty_state_shares": {"O": 0.49, "Si": 0.01, "Hf": 0.38, "Sm": 0.1, "Ga": 0.02}, "threshold_shift_V": -0.329, "largest_force_left_eV_per_angstrom": 0.345, "dopants": {"Ga": {"effective_coordination_number": 3.99, "oxygen_bond_angstrom": 1.865, "share_of_its_oxygens_on_Si": 0.14, "share_of_its_oxygens_on_Hf": 0.71}, "Sm": {"effective_coordination_number": 5.51, "oxygen_bond_angstrom": 2.372, "share_of_its_oxygens_on_Si": 0.53, "share_of_its_oxygens_on_Hf": 0.72}}, "Si_O_Si_bridges": 38, "oxygens_on_one_Si": 20, "O_O_bonds": 0}, "structure_from_the_learned_potentials": {"cell_angstrom": [10.5, 10.5, 29.0], "elements": "O Si O O O O O O Si Si O O O Si O O O Si O O Si O O O Si Si O Si Si Si Si O O O O O O Si Si O Si O Si O O O O O Si Si O O O Si O O O Si O O Si O Si O O Si Si O O O O O Hf O O O Hf O O O O O O O O O Hf O Hf O O O O O O O Hf O O O O O Hf O Hf O O O Hf O Hf Hf Hf O O O Hf O Hf Hf O O O Hf Hf O Hf O Hf O O Hf O O O Hf O Hf Hf Hf O Hf O O O O O Sm O Sm Sm O O Sm Sm O O Sm O O Ga Ga O O", "tags": "11000011000111110101000110110001100010001001010111000100100101010110100021211122221122221212212211122111121222221212111121122122212211111212211111111111111111111111", "positions_angstrom": [[0.08, 2.404, 10.268], [0.706, 1.216, 9.331], [7.84, 9.416, 5.718], [8.157, 5.403, 7.507], [1.144, 0.239, 5.965], [3.814, 4.537, 5.705], [7.34, 8.632, 10.185], [7.25, 0.767, 9.467], [5.002, 1.686, 6.24], [2.759, 5.348, 6.668], [5.724, 2.92, 5.494], [6.424, 8.31, 17.732], [5.129, 10.084, 10.353], [3.907, 5.467, 14.148], [1.039, 5.398, 16.067], [8.221, 8.996, 12.67], [7.448, 3.324, 9.016], [10.238, 2.335, 11.88], [1.737, 1.59, 8.087], [6.774, 6.639, 12.192], [8.158, 5.497, 5.88], [0.932, 2.723, 5.767], [3.029, 6.828, 6.086], [9.034, 4.961, 9.96], [6.963, 9.299, 16.477], [9.995, 9.21, 8.77], [9.858, 8.706, 10.297], [2.111, 0.66, 11.939], [6.322, 9.556, 6.284], [4.019, 7.942, 6.702], [8.679, 4.283, 8.558], [5.211, 5.736, 10.104], [10.016, 3.858, 12.452], [1.177, 5.092, 6.567], [6.14, 9.698, 7.902], [0.122, 8.522, 5.722], [1.14, 1.829, 12.621], [4.744, 5.787, 8.564], [5.435, 4.437, 5.949], [9.903, 0.354, 8.82], [5.577, 5.676, 11.705], [5.652, 0.36, 5.624], [0.051, 3.935, 6.345], [5.964, 1.01, 12.505], [9.838, 3.474, 7.739], [5.349, 2.278, 10.276], [8.956, 8.503, 7.758], [9.004, 1.443, 12.342], [7.463, 4.489, 18.206], [6.406, 2.112, 9.058], [4.578, 7.365, 8.139], [5.369, 8.294, 5.87], [9.338, 4.465, 5.391], [8.589, 8.293, 11.223], [8.583, 6.984, 5.48], [2.973, 9.179, 6.612], [3.574, 1.417, 11.791], [1.333, 9.26, 6.569], [5.412, 1.902, 7.786], [3.965, 1.451, 14.794], [9.041, 8.372, 6.136], [1.163, 3.004, 19.29], [1.845, 1.586, 6.467], [1.584, 0.359, 10.429], [5.596, 4.886, 7.511], [5.032, 0.971, 11.193], [6.497, 9.817, 9.468], [3.397, 1.702, 6.058], [4.234, 5.95, 12.591], [3.217, 5.222, 8.251], [0.969, 8.95, 8.125], [6.674, 5.241, 5.25], [6.533, 7.865, 23.323], [1.041, 6.208, 18.936], [10.489, 6.127, 23.697], [2.214, 0.843, 18.585], [8.158, 7.204, 13.899], [6.828, 0.278, 17.493], [2.431, 9.623, 23.744], [5.236, 9.614, 23.693], [2.75, 4.368, 21.92], [0.03, 4.378, 21.733], [9.756, 0.992, 18.034], [9.33, 2.453, 20.159], [2.432, 6.117, 23.738], [8.006, 0.868, 21.932], [6.532, 0.866, 23.32], [7.678, 9.619, 23.75], [2.249, 6.296, 17.235], [0.036, 0.87, 21.736], [9.131, 6.853, 11.87], [10.482, 2.63, 23.687], [2.755, 0.868, 21.929], [6.046, 9.963, 15.25], [5.286, 7.86, 21.735], [8.008, 7.873, 21.939], [10.227, 8.713, 16.157], [3.46, 4.746, 17.975], [4.692, 2.52, 17.559], [5.279, 4.364, 21.727], [2.426, 2.622, 23.739], [1.524, 2.557, 16.363], [0.454, 0.941, 19.652], [1.182, 9.348, 19.521], [5.33, 1.164, 16.287], [0.038, 7.884, 21.744], [9.261, 6.205, 20.19], [8.002, 4.374, 21.927], [3.87, 6.117, 22.21], [7.673, 2.619, 23.738], [9.12, 6.123, 22.223], [1.282, 4.371, 23.317], [4.93, 4.256, 19.546], [5.285, 0.861, 21.732], [4.208, 9.315, 19.893], [5.235, 6.11, 23.689], [5.314, 7.704, 19.459], [5.303, 4.808, 14.675], [2.888, 9.406, 18.347], [10.206, 7.931, 19.572], [5.231, 2.618, 23.686], [8.456, 9.693, 15.813], [7.084, 4.5, 16.62], [1.288, 7.873, 23.327], [1.282, 0.872, 23.321], [4.289, 6.101, 20.156], [3.871, 9.618, 22.215], [7.678, 6.116, 23.748], [9.115, 2.623, 22.213], [6.793, 3.284, 19.105], [10.488, 9.631, 23.708], [3.866, 2.618, 22.209], [3.801, 2.781, 20.048], [3.954, 7.503, 17.978], [9.157, 9.784, 20.089], [8.383, 4.965, 11.828], [2.902, 4.216, 13.912], [6.528, 4.367, 23.315], [2.746, 2.719, 18.003], [9.124, 9.623, 22.227], [2.756, 7.87, 21.932], [10.421, 4.558, 19.616], [0.568, 0.028, 15.599], [9.05, 4.435, 18.219], [3.567, 6.527, 15.344], [2.284, 9.935, 12.924], [8.279, 5.123, 14.012], [7.789, 1.07, 19.323], [6.371, 4.237, 11.954], [5.615, 6.307, 16.458], [4.917, 2.849, 13.474], [3.889, 10.285, 16.861], [1.728, 8.354, 16.852], [0.84, 3.921, 14.611], [2.659, 10.222, 15.001], [6.967, 7.614, 15.413], [9.915, 7.503, 14.683], [7.702, 0.435, 13.735], [6.419, 5.729, 18.659], [6.663, 2.267, 14.863], [10.422, 1.565, 16.422], [7.861, 3.682, 15.163], [9.466, 7.992, 17.788], [9.455, 2.713, 15.323]]}, "structure_after_r2SCAN": {"cell_angstrom": [10.5, 10.5, 29.0], "elements": "O Si O O O O O O Si Si O O O Si O O O Si O O Si O O O Si Si O Si Si Si Si O O O O O O Si Si O Si O Si O O O O O Si Si O O O Si O O O Si O O Si O Si O O Si Si O O O O O Hf O O O Hf O O O O O O O O O Hf O Hf O O O O O O O Hf O O O O O Hf O Hf O O O Hf O Hf Hf Hf O O O Hf O Hf Hf O O O Hf Hf O Hf O Hf O O Hf O O O Hf O Hf Hf Hf O Hf O O O O O Sm O Sm Sm O O Sm Sm O O Sm O O Ga Ga O O", "tags": "11000011000111110101000110110001100010001001010111000100100101010110100021211122221122221212212211122111121222221212111121122122212211111212211111111111111111111111", "positions_angstrom": [[0.132, 2.488, 10.188], [0.694, 1.235, 9.31], [7.84, 9.416, 5.718], [8.157, 5.403, 7.507], [1.144, 0.239, 5.965], [3.814, 4.537, 5.705], [7.322, 8.667, 10.165], [7.207, 0.794, 9.499], [5.002, 1.686, 6.24], [2.759, 5.348, 6.668], [5.724, 2.92, 5.494], [6.54, 8.827, 17.716], [5.069, 10.118, 10.316], [3.75, 5.888, 13.965], [1.069, 5.865, 16.276], [8.296, 9.133, 12.596], [7.448, 3.324, 9.016], [10.268, 2.57, 11.786], [1.737, 1.59, 8.087], [6.843, 6.736, 12.145], [8.158, 5.497, 5.88], [0.932, 2.723, 5.767], [3.029, 6.828, 6.086], [9.039, 4.975, 9.944], [6.99, 9.911, 16.57], [9.995, 9.21, 8.77], [9.865, 8.727, 10.286], [2.003, 0.665, 11.902], [6.322, 9.556, 6.284], [4.019, 7.942, 6.702], [8.679, 4.283, 8.558], [5.322, 5.751, 10.048], [10.256, 4.12, 12.316], [1.177, 5.092, 6.567], [6.14, 9.698, 7.902], [0.122, 8.522, 5.722], [0.985, 1.782, 12.561], [4.744, 5.787, 8.564], [5.435, 4.437, 5.949], [9.903, 0.354, 8.82], [5.653, 5.784, 11.643], [5.652, 0.36, 5.624], [0.051, 3.935, 6.345], [5.839, 1.061, 12.47], [9.838, 3.474, 7.739], [5.287, 2.328, 10.265], [8.956, 8.503, 7.758], [8.791, 2.039, 12.156], [7.425, 4.94, 18.08], [6.378, 2.14, 9.072], [4.578, 7.365, 8.139], [5.369, 8.294, 5.87], [9.338, 4.465, 5.391], [8.582, 8.338, 11.182], [8.583, 6.984, 5.48], [2.973, 9.179, 6.612], [3.448, 1.45, 11.7], [1.333, 9.26, 6.569], [5.412, 1.902, 7.786], [3.873, 1.522, 14.59], [9.041, 8.372, 6.136], [1.16, 3.537, 19.22], [1.845, 1.586, 6.467], [1.516, 0.332, 10.391], [5.596, 4.886, 7.511], [4.928, 1.004, 11.156], [6.457, 9.847, 9.468], [3.397, 1.702, 6.058], [4.25, 6.086, 12.391], [3.217, 5.222, 8.251], [0.969, 8.95, 8.125], [6.674, 5.241, 5.25], [6.546, 8.383, 23.259], [1.048, 6.688, 19.088], [10.502, 6.644, 23.632], [2.24, 1.364, 18.564], [8.26, 7.341, 13.818], [6.818, 0.879, 17.373], [2.444, 10.14, 23.679], [5.249, 10.132, 23.628], [2.762, 4.885, 21.855], [0.043, 4.896, 21.669], [9.801, 1.439, 17.96], [9.332, 3.009, 20.084], [2.444, 6.635, 23.673], [8.018, 1.386, 21.868], [6.544, 1.384, 23.255], [7.69, 10.137, 23.685], [2.201, 6.764, 17.472], [0.049, 1.387, 21.672], [9.164, 6.906, 11.811], [10.494, 3.148, 23.623], [2.768, 1.385, 21.864], [5.989, 10.215, 15.302], [5.299, 8.377, 21.67], [8.021, 8.39, 21.874], [10.245, 9.03, 16.073], [3.498, 5.22, 17.949], [4.59, 2.938, 17.33], [5.292, 4.882, 21.663], [2.438, 3.14, 23.674], [1.441, 3.02, 16.313], [0.472, 1.49, 19.565], [1.122, 9.879, 19.468], [5.174, 1.543, 16.117], [0.051, 8.401, 21.679], [9.209, 6.702, 20.124], [8.015, 4.891, 21.862], [3.882, 6.634, 22.146], [7.685, 3.137, 23.674], [9.133, 6.64, 22.158], [1.295, 4.889, 23.252], [4.939, 4.774, 19.509], [5.298, 1.379, 21.668], [4.219, 9.804, 19.828], [5.247, 6.628, 23.624], [5.327, 8.2, 19.355], [5.011, 5.093, 14.649], [2.844, 9.915, 18.344], [10.137, 8.462, 19.55], [5.243, 3.135, 23.621], [8.452, 10.017, 15.8], [7.02, 4.786, 16.509], [1.3, 8.39, 23.262], [1.295, 1.389, 23.257], [4.3, 6.627, 20.088], [3.884, 10.136, 22.151], [7.69, 6.633, 23.683], [9.128, 3.14, 22.149], [6.761, 3.776, 19.037], [10.5, 10.148, 23.643], [3.879, 3.136, 22.144], [3.833, 3.285, 19.973], [3.988, 7.994, 17.887], [9.077, 10.232, 20.043], [8.44, 4.998, 11.81], [2.624, 4.731, 13.807], [6.54, 4.884, 23.251], [2.713, 3.224, 17.882], [9.137, 10.14, 22.163], [2.769, 8.388, 21.867], [10.332, 5.017, 19.565], [0.71, 0.256, 15.524], [9.014, 4.946, 18.103], [3.535, 7.223, 14.896], [2.185, 9.924, 12.852], [8.477, 5.225, 13.998], [7.722, 1.576, 19.322], [6.396, 4.338, 11.974], [5.498, 6.669, 16.29], [4.656, 3.119, 13.288], [3.844, 10.698, 16.865], [1.75, 8.744, 16.866], [0.567, 4.5, 14.651], [2.972, 9.807, 14.89], [6.966, 7.681, 15.146], [9.992, 7.742, 14.648], [7.709, 0.709, 13.608], [6.418, 6.197, 18.525], [6.517, 2.57, 14.71], [10.533, 1.799, 16.276], [7.788, 3.854, 15.119], [9.521, 8.376, 17.736], [9.354, 2.832, 15.24]]}, "notes_on_the_results": {"known_limit": "Where our DFT code holds a lanthanide's 4f shell in the core, it uses pslibrary's PAW files with an added f projector. That projector was set by agreement with VASP, so a repeat in VASP isn't wholly independent. "}, "run_times": ["melt and quench of 2 cells with the learned potential PET-MAD, 64 runs (164 atoms): 3,313 to 5,301 s each on 4 vCPUs (AMD EPYC, Intel Xeon).", "r²SCAN relaxation in our DFT code, 128 runs (164 atoms): 157 to 1,051 s each on 16 vCPUs (AMD EPYC, Intel Xeon).", "HSE06 single point in our DFT code, 4 runs (164 atoms): 526 to 1,251 s each on 16 vCPUs (AMD EPYC, Intel Xeon)."]}